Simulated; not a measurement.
{"formula": "NpCmPo6", "space_group": "Amm2", "property": "a calculation that gave no result", "of": {"calculation": "the peeling of one layer"}, "method": {"name": "the peeling of one layer, for the crystal as relaxed in r²SCAN+rVV10", "program": "The DFT code for the ground state"}, "notes": ["The remaining notes are on the crystal's structure and ground state.", "Nearly all the compounds of Cm and Po from which the hull is built are copies of like elements' compounds, so a missing competing phase is likelier than usual.", "A partly filled 5f shell has several states in r²SCAN, and a calculation can end in one that is up to 0.1 eV per atom above the lowest, with another gap and another ranking of the magnetic orders. In our tests, r²SCAN's volumes for metals with moments on uranium, plutonium or americium ran from 6% too small to 15% too large.", "The ground state's moments on neptunium are the spins alone, without the orbital moments that spin–orbit coupling brings. The real moments on neptunium, and their order, may be quite different, and in many such metals they vanish.", "DFT can miss strong correlation in the 5f bands of neptunium, so the real states at the Fermi level may be quite different.", "r²SCAN+rVV10 can give a metal moments that are too large, or that the real one lacks, and can choose the wrong order."], "structure": {"cell": {"a": 4.552, "b": 4.505, "c": 26.498}, "sites": [["Np", "2a", 0, 0, 0], ["Cm", "2b", 0.5, 0, 0.3389], ["Po", "2a", 0, 0, 0.2417], ["Po", "2a", 0, 0, 0.5966], ["Po", "2a", 0, 0, 0.8743], ["Po", "2b", 0.5, 0, 0.0977], ["Po", "2b", 0.5, 0, 0.4646], ["Po", "2b", 0.5, 0, 0.7418]], "relaxed_in": "r²SCAN+rVV10", "starting_structure": "a guess, made by putting other elements into another crystal's structure, with its cell estimated from like compounds, by learned potentials and a fit to DFT's volumes"}, "ground_state": {"method": "r²SCAN+rVV10", "program": "dft", "energy_above_hull_meV_per_atom": 0, "magnetic_order": "ferrimagnetic"}, "notes_on_the_results": {"notes": ["One of the crystal's layers was to be taken out into vacuum, but one of the runs needed more memory than a run is given here."]}, "run_times": {"this_calculation": ["r²SCAN+rVV10 single point, with its SCF unconverged, 2 runs (32 atoms, 180 k-points, spin-polarised): 2.3 to 5.1 h each on 32 vCPUs (Intel Xeon).", "r²SCAN+rVV10 single point, out of memory (32 atoms, 180 k-points, spin-polarised): 2 s on 32 vCPUs (Intel Xeon).", "Together these used 237 vCPU-hours."]}}